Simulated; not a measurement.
{"formula": "CoMnO4", "space_group": "C2/m", "property": "effective masses", "method": {"name": "r²SCAN+U+rVV10 without spin–orbit coupling or phonons, as the bare bands' conductivity masses, averaged over each edge's carriers at 300 K", "program": "The DFT code and BoltzTraP2 26.3.1", "known_error": "We have no test on magnets, whose masses depend strongly on the functional and the U."}, "notes": ["The layers lie in the bc plane.", "A carrier's mass is the harmonic mean over directions.", "The distance to the next band is the least at one k-point, among the states within 0.1 eV of the edge.", "A density-of-states mass is that of one band with both spins which would hold as many carriers.", "The moments are held in their order, which a real crystal may have lost at 300 K. Another order, even of nearly the same energy, can halve or double a heavy mass.", "These masses can depend strongly on the U, and with the same U two codes differed by a quarter in one of our tests. Real carriers in such a crystal may hop as small polarons, which are left out.", "Coordinates of k are in the reciprocal axes of the conventional cell.", "The remaining notes are on the crystal's structure and ground state.", "In our tests on oxides, the gap in r²SCAN with a U missed measured ones by 0.5 eV on average, and was about as often too wide as too narrow.", "r²SCAN+U+rVV10 can choose the wrong magnetic order, or give one to a crystal that really has none."], "caution": "Some of these results are doubtful; see the notes after them.", "structure": {"cell": {"a": 10.033, "b": 2.844, "c": 4.892, "beta": 118.9}, "sites": [["Co", "2a", 0, 0, 0], ["Mn", "2d", 0, 0.5, 0.5], ["O", "4i", 0.1075, 0, 0.4371], ["O", "4i", 0.3929, 0, 0.0571]], "relaxed_in": "r²SCAN+U+rVV10 (U = 2.3 eV on Co and 1.7 eV on Mn)", "starting_structure": "a calculated one from the Alexandria database"}, "values": {"electron_mass_mₑ": 1.1, "electron_masses_by_direction_mₑ": {"at 13° from [10−1]": 0.81, "along b": 0.9, "at 28° from [101]": 2.1}, "electron_mass_within_layers_mₑ": 0.92, "electron_density_of_states_mass_mₑ": 0.91, "effective_density_of_conduction_states_at_300_K_per_cm3": 2.2e+19, "conduction_bottom_at": "zone-boundary point k = (0, 0, 0.5)", "distance_to_the_next_conduction_band_of_its_spin_eV": 0.78, "distance_to_the_conduction_bottom_of_the_other_spin_eV": 0.21, "hole_mass_mₑ": 2.3, "hole_masses_by_direction_mₑ": {"at 3° from [10−1]": 1.4, "along b": 2.7, "at 22° from the normal to the ab plane": 4.4}, "hole_mass_within_layers_mₑ": 2.2, "hole_density_of_states_mass_mₑ": 3.9, "effective_density_of_valence_states_at_300_K_per_cm3": 1.9e+20, "valence_top_at": "zone-boundary point k = (0, 0, 0.5)", "distance_to_the_next_valence_band_of_its_spin_eV": 0.15, "distance_to_the_valence_top_of_the_other_spin_eV": 0.18}, "ground_state": {"method": "r²SCAN+U+rVV10", "program": "dft", "energy_above_hull_meV_per_atom": 147, "magnetic_order": "ferromagnetic", "kind_of_order_is_decided_in_this_method": false}, "notes_on_the_results": {"notes": ["HSE06 puts the conduction bottom at zone-boundary point k = (0.5, 0.5, −0.5), so the electrons' masses may differ from these.", "HSE06 puts the valence top near k = (0.07, 0, −0.41), so the holes' masses may differ from these.", "The gap of these bands, 1.37 eV, is well under HSE06's, 2.42, but HSE06 can overstate the gaps of such compounds, so either may be the nearer.", "The remaining notes are on the crystal's structure and ground state.", "Another structure of this formula, one from the Materials Project in space group Cmmm, lies 54 meV per atom below the crystal.", "The magnetic order is undecided, since the lowest states are too close to rank with confidence.", "The gap depends on the order: in r²SCAN+U+rVV10 and on the same k-points, another state, with opposed spins and no net moment, has a gap that is 0.36 eV wider."]}, "run_times": {"this_property": ["r²SCAN+U+rVV10 single point with band energies, 6 runs (6 atoms, 768 k-points, spin-polarised): from 8 s (bands at 1 k-point) to 14 s (bands at 320 k-points) on 16 vCPUs (AMD EPYC), summing to 71 s.", "BoltzTraP2, band interpolation and Boltzmann transport (6 atoms, 5 bands, 740 irreducible k-points): 18 s on 4 vCPUs (AMD EPYC).", "Together these used 20 vCPU-minutes."]}}